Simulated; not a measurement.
{"material": "amorphous Ga₂₁Se₇₉", "nominal_atomic_percent": {"Ga": 21.0, "Se": 79.0}, "how_its_cells_were_made": "A learned potential (a NEP) cooled 6 melts of about 100 atoms (starting temperature 1200 K) at 0.7 K/ps, under 0.3 GPa, and another, PET-MAD, annealed them. VASP, in r²SCAN+rVV10 without spin, then relaxed each glass's atoms and volume at 0 K. The melts were cooled under a load, which was chosen to bring six trial glasses near their measured densities. So fast a quench leaves more disorder than a real glass has, and the composition may really crystallise or unmix.", "cell": "Number 6 of 6. One cell's values scatter about the glass's.", "atoms_in_the_cell": {"Ga": 20, "Se": 77}, "structure": {"method": "A learned potential's quench, last relaxed in r²SCAN+rVV10 by our DFT code.", "cubic_cell_side_angstrom": 14.011, "positions_angstrom": {"Ga": [[4.07, 3.57, 12.83], [0.7, 5.3, 3.61], [5.92, 12.93, 11.53], [13.19, 7.43, 13.75], [0.58, 7.76, 6.14], [13.24, 2.94, 8.79], [2.12, 5.31, 8.4], [8.77, 13.58, 10.52], [3.58, 8.18, 8.36], [0.98, 8.91, 2.68], [10.63, 9.8, 13.68], [2.15, 5.83, 0.86], [7.46, 8.74, 13.59], [2.54, 2.21, 9.88], [5.12, 4.93, 9.41], [1.88, 9.59, 13.26], [7.53, 5.25, 12.1], [10.04, 5.68, 0.66], [7.03, 7.9, 9.29], [8.55, 12.71, 13.95]], "Se": [[6.87, 5.8, 8.13], [10.34, 13.21, 5.63], [9.3, 4.87, 10.52], [1.42, 7.19, 12.95], [13.87, 8.48, 8.37], [9.43, 8.03, 0.82], [1.88, 0.89, 0.66], [1.75, 9.7, 8.91], [10.39, 7.56, 7.82], [11.97, 5.35, 13.2], [0.67, 9.77, 4.87], [8.77, 3.58, 5.22], [13.34, 12.62, 3.87], [1.99, 3.57, 11.73], [12.02, 2.57, 6.7], [3.69, 3.41, 8.1], [6.45, 7.43, 11.8], [8.01, 4.56, 0.29], [13.19, 6.05, 5.27], [11.61, 1.97, 3.1], [3.62, 10.25, 11.7], [5.95, 3.54, 11.26], [11.01, 11.67, 8.81], [3.27, 12.63, 9.05], [0.02, 10.53, 11.95], [1.05, 12.96, 13.68], [10.16, 3.96, 7.06], [8.14, 0.52, 3.11], [1.2, 3.51, 5.28], [6.14, 8.15, 4.87], [0.75, 1.13, 8.74], [6.39, 7.46, 2.66], [5.86, 9.34, 1.3], [10.8, 6.42, 11.29], [11.28, 9.19, 6.38], [10.84, 13.3, 0.04], [4.4, 5.16, 0.49], [9.03, 5.64, 4.09], [12.81, 8.29, 1.88], [7.06, 12.17, 9.65], [2.6, 1.8, 4.52], [5.24, 1.65, 2.02], [5.54, 9.45, 8.22], [9.28, 8.79, 9.49], [2.8, 6.74, 6.53], [13.88, 5.19, 9.11], [3.79, 0.17, 10.73], [2.59, 12.12, 5.76], [0.35, 4.35, 1.44], [7.21, 1.07, 6.31], [0.46, 13.32, 5.79], [7.21, 12.64, 1.92], [7.56, 0.43, 12.56], [2.24, 10.48, 1.4], [8.87, 10.44, 3.58], [10.94, 12.56, 11.02], [10.3, 8.73, 4.3], [8.2, 12.96, 6.55], [3.86, 3.21, 3.02], [9.24, 1.53, 9.25], [4.87, 11.56, 13.22], [3.43, 6.51, 10.15], [13.25, 0.48, 2.41], [7.03, 1.87, 8.52], [2.44, 6.95, 3.0], [12.22, 8.97, 12.0], [13.25, 1.8, 12.38], [0.02, 13.76, 11.62], [7.05, 10.34, 5.05], [4.15, 1.22, 13.89], [11.74, 2.41, 10.77], [10.96, 5.28, 2.84], [8.6, 10.65, 12.6], [9.56, 1.89, 1.88], [11.67, 11.34, 1.11], [3.93, 13.61, 6.95], [11.68, 13.58, 7.55]]}}, "density": {"method": "The volume that VASP's r²SCAN+rVV10 gave after the learned potential's quench.", "known_error": "It was about 4% under the measured density in 32 chalcogenide glasses and films.", "g_per_cm3": 4.51}, "thermal_conductivity": {"method": "Calculated by the harmonic theory of Allen and Feldman, in r²SCAN+rVV10 without spin, by our plane-wave PAW DFT code. That relaxed the cell's atoms again at its volume, to 0.003 eV/Å, and found its force constants by perturbation theory, at 420 eV and Γ. They were interpolated to 4×4×4 wavevectors. The long-ranged forces of the Born charges are left out in this cell, where the filled and empty levels at that k-point, which may be a defect's, lie within 0.5 eV, and the levels there are smeared by 0.05 eV. A mode's diffusivity sums its couplings to the others by the heat flux, and we gave that sum's delta function a Gaussian's standard deviation of 0.38 meV, which is four spacings of the lower half of the modes. The modes have Bose–Einstein statistics, and the structure is frozen at every temperature. Anharmonicity, the long free paths of sound waves, any electrons' heat and a film's interfaces are left out.", "known_error": "It usually reads low, and it failed its check on changes. For about 35 chalcogenide glasses and films at room temperature, it gave a median of about 0.75 of the measured value, and 0.6 to 1.15 for eight in ten. Most bulk selenides read about 0.7, as did Ge₂Sb₂Te₅, the best-measured film, while one laboratory's films and two Te-rich glasses mostly read high. It followed the changes among bulk Ge–Ga–Se glasses, but among like tellurides it did worse than assuming none. Other temperatures are unchecked, and many such glasses soften or crystallise below 600 K.", "at_300_k_w_per_m_k": 0.16, "along_x_y_and_z_at_300_k_w_per_m_k": [0.159, 0.16, 0.16], "by_temperature_w_per_m_k": {"100 K": 0.145, "150 K": 0.153, "200 K": 0.157, "250 K": 0.159, "300 K": 0.16, "400 K": 0.161, "500 K": 0.161, "600 K": 0.162}}, "run_times": ["r²SCAN+rVV10 relaxation, perturbation theory and Allen–Feldman sums in our DFT code (97 atoms): 3,283 s on 16 vCPUs (AMD EPYC)."]}